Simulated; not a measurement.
{"formula": "Ti2IrAu", "space_group": "P4/mmm", "property": "optical response and colour of a metal", "method": {"name": "r²SCAN", "program": "dft", "known_error": "In our tests on 21 metals, its reflectance near 633 nm missed the measured one by 4 percentage points in the median, but by 19 to 28 in copper, TiN and AuAl₂, and in an earlier test by 38 in VN."}, "notes": ["The spectrum is that of independent particles, without local fields or spin–orbit coupling. The free electrons' damping isn't calculated, but taken as 0.1 eV. The transitions between bands are smeared by 0.1 eV, and their lifetimes, which would smooth peaks and dips, are left out.", "A reflectance is a flat surface's at normal incidence, and the colour is that of its mirror reflection in daylight. They and ε are means over polarisations. The film is free-standing and has that mean ε, and the sunlight is AM1.5G. The sphere is far smaller than the wavelength, and a value for a range is a mean over photon energy.", "r²SCAN puts the filled d bands of Au too high, so any transitions from them begin too low, in a true metal by some tenths of an eV. These are the figures of the magnetic order that is given, and can change much with that order. The plasma energy and colour can be far off if the moments are false.", "The lowest plasmon is taken as the first energy at which ε₁ rises through zero with an ε₂ under 2, or under 5 if that zero is sharp. The strongest peak of energy loss can lie far higher. Over 8 eV ε₁ often grazes zero, so the plasmon can be many eV wide, and another zero could have counted. Its energy hasn't been tested against measurement.", "The remaining notes are on the crystal's structure and ground state.", "r²SCAN can give a metal moments that are too large, or that the real one lacks, and can choose the wrong order."], "values": {"unscreened_plasma_energy_of_free_electrons_eV": 4.46, "least_unscreened_plasma_energy_over_polarisations_eV": 2.97, "polarisation_of_plasmon_and_onset": "across c", "lowest_plasmon_eV": 12.43, "interband_onset_eV": null, "reflectance_percent": {"450 nm": 48, "550 nm": 50, "633 nm": 52, "650 nm": 52}, "permittivity_at_633_nm": {"ε1": 1.3, "ε2": 19}, "interband_ε2": {"0.5 eV": 80, "0.75 eV": 51, "1 eV": 32, "1.25 eV": 28, "1.5 eV": 24, "2 eV": 19, "3 eV": 17, "5 eV": 13}, "colour_CIELAB": {"L*": 76, "a*": 0, "b*": 2, "C*": 2}, "sunlight_absorbed_by_an_opaque_piece_percent": 41, "daylight_through_a_10_nm_film_percent": 24, "width_of_hyperbolic_range_eV": 0.0, "absorption_of_a_small_sphere_in_water_um2_per_um3": {"400 to 700 nm": 14, "700 to 1350 nm": 5.5}, "mean_interband_ε2_from_800_to_2500_nm": 40}, "structure": {"cell": {"a": 2.911, "c": 7.5}, "sites": [["Ti", "2g", 0, 0, 0.2309], ["Ir", "1c", 0.5, 0.5, 0], ["Au", "1d", 0.5, 0.5, 0.5]], "relaxed_in": "r²SCAN", "starting_structure": "a calculated one from the Alexandria database"}, "ground_state": {"method": "r²SCAN", "program": "dft", "energy_above_hull_meV_per_atom": 32, "magnetic_order": "antiferromagnetic"}, "notes_on_the_results": {"notes": ["The free electrons' plasma energy is 4.46 eV (5.0 across c and 3.0 along c). The plasmon is given for light polarised across c, where the crystal conducts best. That polarisation's ε₁ first rises through zero at 1.64 eV, but with an ε₂ of 19 that is too damped to count as a plasmon. The lowest zero that is sharp, or has little loss, is the plasmon at 12.43 eV.", "For light polarised across c, the ε₂ of the transitions between bands is already over 1 at 0.3 eV, the lowest energy that is looked at, so no onset is given. A clear window, in which it stays under 1 just above the plasmon, is looked for only where the plasmon lies under 5 eV.", "At 633 nm, by axis, ε is 2.2 + 22i across c and −0.38 + 14i along c. Depending on the polarisation, it reflects 54% across c and 48% along c, a contrast of 6 points.", "The absorption of a small sphere of it in water has no strong, clear peak between 0.5 and 5 eV, but rises to 42 μm² per μm³ by 5 eV. The sphere's plasmon needs ε₁ near −3.5 and a small ε₂.", "From 3.04 eV to 3.90 eV, ε₁ is negative for one polarisation and positive for another, and that is the widest of several such stretches. But to count as hyperbolic it has to be larger in size than ε₂ in both, and no such range is 0.05 eV wide. Within that stretch it comes nearest at 3.28 eV, where ε is −2.0 + 16i across c and 3.9 + 13i along c."]}, "run_times": {"this_property": ["r²SCAN single point with independent-particle optics (8 atoms, 1,536 k-points, 768-point k-mesh for the optics, 133 bands, k·p interpolation between the k-points, spin-polarised): 79 s on 16 vCPUs (AMD EPYC)."]}}